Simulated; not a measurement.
{"formula": "InAl3As4", "space_group": "P-43m", "property": "second-order optical susceptibility", "method": {"name": "r²SCAN perturbation theory to third order, for the electrons at low frequency with the ions held", "program": "The DFT code, with our own scripts for the figures over directions", "known_error": "In our tests on 17 crystals with gaps over 1.5 eV in r²SCAN, a main entry was typically 15% from the one measured with infrared light and at worst 3 times it, in NaNO₂, and small entries were far rougher."}, "notes": ["The response has local fields but no excitons, and keeps r²SCAN's own gap, which is about 1.9 eV on its k-mesh, though a mesh can miss the band edges.", "d is half of χ⁽²⁾, in Voigt's notation with x, y and z along a, b and c. Symmetry, and Kleinman's at low frequency, gives the entries that aren't listed, and all change sign in the inverted crystal.", "A powder's d is Kurtz and Perry's root mean square over orientations, which ignores phase matching. The largest d is a size, without its sign.", "A direction in square brackets is a lattice vector's.", "The remaining notes are on the crystal's structure and ground state.", "The gap in r²SCAN is typically 20 to 30% too narrow, by our tests."], "values": {"powder_d_pm_per_V": 33.8, "largest_d_with_pump_and_harmonic_polarised_alike_pm_per_V": 46.2, "light_polarised_for_that_d": "along [111]", "d_pm_per_V": {"d14": 40.0}, "refractive_index": 2.998, "miller_ratio_pm_per_V": 0.066}, "structure": {"cell": {"a": 5.78}, "sites": [["In", "1a", 0, 0, 0], ["Al", "3c", 0, 0.5, 0.5], ["As", "4e", 0.2606, 0.2606, 0.2606]], "relaxed_in": "r²SCAN", "starting_structure": "an ordered model of a disordered alloy, made by putting other elements into a structure from the Materials Project or the Crystallography Open Database and relaxing it with the learned potential PET-OMat"}, "ground_state": {"method": "r²SCAN", "program": "dft", "energy_above_hull_meV_per_atom": 11, "magnetic_order": "none"}, "notes_on_the_results": {"notes": ["Miller's ratio is the powder's d over the cube of the mean linear susceptibility. The run bounds its own numerical error at 0.09 pm/V in an entry of d."]}, "run_times": {"this_property": ["r²SCAN DFPT Raman tensors and χ⁽²⁾ with their ground state (8 atoms, 4×4×4 k-mesh, 7×7×7 k-mesh for the density and further k-points of its own for the field's response): 2.2 min on 16 vCPUs (AMD EPYC)."]}}